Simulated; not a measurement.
{"formula": "C4H3KN2O2S", "space_group": "P2/c", "property": "electric field gradients and quadrupole couplings", "method": {"name": "r²SCAN+rVV10", "program": "dft", "known_error": "In our tests on 74 crystals, 83 quadrupole couplings of various elements lay typically 10% from the measured ones, and within 25% four times in five, though small ones can be far off."}, "notes": ["The gradients are for atoms at rest. Vzz is the tensor's principal value of largest size. A coupling is the size of eQVzz/h, for the isotope's tabulated quadrupole moment Q (Stone, IAEA, INDC(NDS)-0833, 2021). A site's number counts its element's sites in the structure's order.", "Our tests had no ²H, and no ¹⁴N in a molecule. Where water or a CH₃, NH₃ or NH₄ group turns, a measured coupling is an average, and can be far smaller.", "The remaining notes are on the crystal's structure and ground state.", "The gap in r²SCAN+rVV10 is typically 20 to 30% too narrow, by our tests."], "caution": "Some of these results are doubtful; see the notes after them.", "structure": {"cell": {"a": 11.184, "b": 3.77, "c": 14.458, "beta": 97.35}, "sites": [["K", "2e", 0, 0.0691, 0.25], ["K", "2f", 0.5, 0.6206, 0.25], ["C", "4g", 0.1452, 0.4379, 0.4237], ["C", "4g", 0.247, 0.3962, 0.3778], ["C", "4g", 0.2504, 0.1456, 0.5599], ["C", "4g", 0.3505, 0.2278, 0.4216], ["O", "4g", 0.0473, 0.4202, 0.889], ["O", "4g", 0.4462, 0.1712, 0.3863], ["N", "4g", 0.1521, 0.3049, 0.5143], ["N", "4g", 0.3468, 0.1139, 0.513], ["H", "4g", 0.0783, 0.3427, 0.5496], ["H", "4g", 0.2457, 0.5027, 0.3082], ["H", "4g", 0.4232, -0.0058, 0.5475], ["S", "4g", 0.2541, -0.0117, 0.6693]], "relaxed_in": "r²SCAN+rVV10", "starting_structure": "a measured one from the Crystallography Open Database"}, "values": {"sites": {"K1": {"Vzz_1e21_V_per_m2": -1.49, "asymmetry": 0.58, "isotope": "39K", "quadrupole_coupling_size_MHz": 2.18, "highest_NQR_line_MHz": 1.15}, "K2": {"Vzz_1e21_V_per_m2": 0.62, "asymmetry": 0.34, "isotope": "39K", "quadrupole_coupling_size_MHz": 0.906, "highest_NQR_line_MHz": 0.462}, "C1": {"Vzz_1e21_V_per_m2": -3.07, "asymmetry": 0.8}, "C2": {"Vzz_1e21_V_per_m2": 0.33, "asymmetry": 0.76}, "C3": {"Vzz_1e21_V_per_m2": 2.52, "asymmetry": 0.7}, "C4": {"Vzz_1e21_V_per_m2": -3.11, "asymmetry": 0.83}, "O1": {"Vzz_1e21_V_per_m2": -12.2, "asymmetry": 0.94, "isotope": "17O", "quadrupole_coupling_size_MHz": 7.53, "highest_NQR_line_MHz": 2.01}, "O2": {"Vzz_1e21_V_per_m2": -12.3, "asymmetry": 0.89, "isotope": "17O", "quadrupole_coupling_size_MHz": 7.62, "highest_NQR_line_MHz": 2.05}, "N1": {"Vzz_1e21_V_per_m2": -5.49, "asymmetry": 0.6, "Vzz_axis": "at 89° to the line to its nearest atom, an H", "isotope": "14N", "quadrupole_coupling_size_MHz": 2.71, "highest_NQR_line_MHz": 2.44}, "N2": {"Vzz_1e21_V_per_m2": -5.42, "asymmetry": 0.61, "Vzz_axis": "at 89° to the line to its nearest atom, an H", "isotope": "14N", "quadrupole_coupling_size_MHz": 2.68, "highest_NQR_line_MHz": 2.42}, "H1": {"Vzz_1e21_V_per_m2": 2.56, "asymmetry": 0.21, "isotope": "2H", "quadrupole_coupling_size_MHz": 0.177, "highest_NQR_line_MHz": 0.142}, "H2": {"Vzz_1e21_V_per_m2": 2.85, "asymmetry": 0.12, "isotope": "2H", "quadrupole_coupling_size_MHz": 0.197, "highest_NQR_line_MHz": 0.154}, "H3": {"Vzz_1e21_V_per_m2": 2.48, "asymmetry": 0.22, "isotope": "2H", "quadrupole_coupling_size_MHz": 0.172, "highest_NQR_line_MHz": 0.138}, "S": {"Vzz_1e21_V_per_m2": 21.5, "asymmetry": 0.57, "isotope": "33S", "quadrupole_coupling_size_MHz": 36.1, "highest_NQR_line_MHz": 19.0}}}, "ground_state": {"method": "r²SCAN+rVV10", "program": "dft", "energy_above_hull_meV_per_atom": 85, "magnetic_order": "none"}, "notes_on_the_results": {"notes": ["By Löwdin's projections, N1's p orbital along the axis of Vzz holds 1.53 electrons, and the two across it 1.25 each on average; N2's p orbital along the axis of Vzz holds 1.53 electrons, and the two across it 1.25 each on average. These counts move charge from anions to cations, so they compare only between sites with like neighbours, and to about 0.03 electron. In our tests such counts followed large changes of a gradient, but not always those of about 10%.", "Where the asymmetry is near 1, Vzz's sign and axis say little."]}, "run_times": {"this_property": ["r²SCAN+rVV10 single point with electric field gradients (52 atoms, 72 k-points): 25 s on 16 vCPUs (AMD EPYC).", "r²SCAN+rVV10 single point (52 atoms, 72 k-points): 32 s on 16 vCPUs (AMD EPYC).", "Together these used 15 vCPU-minutes."]}}